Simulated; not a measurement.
{"formula": "W2CrMn3", "space_group": "R-3m", "property": "a calculation that gave no result", "of": {"calculation": "magnetocrystalline anisotropy", "settings": {"functional": "r2SCAN", "self-consistent": false}}, "method": {"name": "magnetocrystalline anisotropy, for the crystal as relaxed in r²SCAN", "program": "dft"}, "notes": ["The remaining notes are on the crystal's structure and ground state.", "r²SCAN puts the magnetic metals Cr, Fe and Co too low in energy beside many of their compounds, so one that has been made can seem unstable, most of all where that element is among its competing phases.", "r²SCAN can give a metal moments that are too large, or that the real one lacks, and can choose the wrong order."], "structure": {"cell": {"a": 4.865, "c": 11.439}, "sites": [["W", "6c", 0, 0, 0.3761], ["Cr", "3a", 0, 0, 0], ["Mn", "9d", 0.5, 0, 0.5]], "relaxed_in": "r²SCAN", "starting_structure": "a calculated one from the Alexandria database"}, "ground_state": {"method": "r²SCAN", "program": "dft", "energy_above_hull_meV_per_atom": 158, "magnetic_order": "ferrimagnetic"}, "notes_on_the_results": {"notes": ["The anisotropy is not settled, since the spins' response to spin–orbit coupling comes out unstable. An unstable response may be the method's fault, or the calculated collinear order may be no minimum."]}, "run_times": {"this_calculation": ["r²SCAN single point with force-theorem magnetic anisotropy, stopped by an error, 3 runs (6 atoms, 8×8×8 k-mesh, spin-polarised): 20 to 33 s each on 16 vCPUs (AMD EPYC), summing to 79 s."]}}